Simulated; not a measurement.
{"material": "I4/mmm Pt₂Si(112) on Pm-3m BaMoO₃(110)", "family": "joints between two conductors", "design": {"substrate": "BaMoO3", "film": "Pt2Si", "fit": 1}, "method": "One abrupt interface between two stoichiometric slabs in vacuum, at 0 K, with the film strained to the substrate. Indices are on the axes of each space group's standard setting. Each crystal was relaxed beforehand in r²SCAN+rVV10 in VASP. The learned potential PET-MAD ranked its faces and endings, and with D3 chose the arrangement, and but for magnetic metals and some other magnets set the film's thinning and inner displacements and each slab's far face, which DFT holds as they are. r²SCAN+rVV10 in our DFT code (PAW, 480 eV, dipole correction) relaxed up to 6 Å on each side of the interface, and the same atoms of each slab alone, for up to three pairs of endings. The values are those of the pair with the highest work of separation less the cost of its two cuts, which is the potential's less what the bare slabs gain in DFT.", "check_against_measurements": {"summary": "The works were compared with published values for 30 pairs. The 6 pairs of solid elements, whose values rest on estimated surface energies, were 0.27 J/m² off (root mean square), but the 24 of a metal on a carbide, nitride or boride, mostly measured as liquid drops and then raised by 28% (the median by which the solid metals' calculated surface energies exceed their liquids' measured surface tensions), were 1.3 J/m² too high on average, and their differences hardly beat predicting none (1.15 against 1.26 J/m²). The work functions of 41 faces, nearly all of elements, were 0.31 eV off, and 0.11 eV too low on average. Works between other compounds, and the distance, are unchecked. About a fifth of the library was added after this comparison: most of its magnets, ordered alloys and semimetals, every crystal of over 24 atoms, and those with Pr, Nd or a noble gas.", "properties": {"work of separation": {"bar": "missed, with an error in a change of 1.18 J/m², against a bar of 0.45 and 1.44 for predicting no change", "least_change_taken_as_resolved": "1.45 J/m²"}, "contact potential": {"bar": "missed, with an error in a change of 0.41 eV, against a bar of 0.30 and 0.82 for predicting no change", "least_change_taken_as_resolved": "0.45 eV"}}}, "warnings": ["Nothing tests how far the two crystals would react in time, or whether this interface could be grown. Other faces, endings or oxygen contents can give very different values."], "substrate": {"formula": "BaMoO3", "space_group": "Pm-3m", "lattice_lengths_A": [4.03, 4.03, 4.03], "face": "(110)", "cells_in_the_ending": 1, "outer_planes_before_relaxing": "O, BaMoO at 1.4 Å, O₂ at 2.8 Å (the cut goes through a plane of O₂, and leaves it partly filled, with O)", "on_the_relaxed_bare_face": "each element's outermost atom lies at a depth of 0.0 Å for O, 1.1 Å for Ba and 1.3 Å for Mo", "bare_work_function_eV": 3.46}, "film": {"formula": "Pt2Si", "space_group": "I4/mmm", "lattice_lengths_A": [3.938, 3.938, 5.954], "face": "(112)", "cells_in_the_ending": 1, "outer_planes_before_relaxing": "Pt₂Si, Pt₂Si at 2.0 Å", "on_the_relaxed_bare_face": "each element's outermost atom lies at a depth of 0.0 Å for Si and 0.1 Å for Pt", "note": "The lattice lengths are the unstrained crystal's, and the bare levels the strained film's.", "bare_work_function_eV": 5.32}, "fit": "1 cell of Pt₂Si(112) on 1 of BaMoO₃(110), with [11-1] along [001], in 23.0 Å² and 43 atoms; the film is strained by +2.3% and −1.1% in the plane and −0.4% along its normal", "values": {"work_of_separation_J_per_m2": 1.42, "shortest_distance_across_A": 2.1, "contact_potential_eV": 1.86}, "standard_errors": {}, "definitions": {"work_of_separation_J_per_m2": "The energy to part the interface into two relaxed slabs, with the film still strained.", "shortest_distance_across_A": "The shortest distance between an atom of the substrate and one of the film.", "contact_potential_eV": "The film's work function less the substrate's, on the bare faces that join."}, "search": ["the learned potential PET-MAD, with D3's dispersion, relaxed 32 placings, and has a work of separation of 1.45 J/m² for this one", "BaMoO₃ ends, before relaxing and in one cell of its face, in O, BaMoO at 1.4 Å, O₂ at 2.8 Å (the cut goes through a plane of O₂, and leaves it partly filled, with O)", "Pt₂Si ends, before relaxing and in one cell of its face, in Pt₂Si, Pt₂Si at 2.0 Å"], "other_endings": [], "bonding": "shortest distance across 2.10 Å (Pt–O, the film's atom first); contacts within 1.17 times their covalent radii and 0.7 Å of both atoms' shortest: Pt–O 4.4 per nm² at 2.10 Å, Pt–Mo 4.4 per nm² at 3.17 Å, Pt–Ba 8.7 per nm² at 3.53–3.65 Å", "structure": {"cell_A": [[4.03, 0.0, 0.0], [0.0, 5.699, 0.0], [0.0, 0.0, 40.32]], "symbols": "O Ba Mo O O O Ba Mo O O O Ba Mo O O O Ba Mo O O O Ba Mo O O Pt Pt Si Pt Pt Si Pt Pt Si Pt Pt Si Pt Pt Si Pt Pt Si", "substrate_atoms": 25, "positions_from_the_learned_potential_A": [[2.02, 4.24, 7.31], [4.03, 0.06, 8.54], [2.01, 3.03, 8.6], [0.0, 2.86, 8.64], [2.02, 1.38, 9.97], [2.02, 4.2, 10.13], [4.03, 2.82, 11.48], [2.01, 0.0, 11.45], [4.03, 0.0, 11.43], [2.02, 4.27, 12.89], [2.02, 1.42, 12.89], [0.0, 0.0, 14.31], [2.02, 2.85, 14.31], [0.0, 2.85, 14.31], [2.02, 1.43, 15.75], [2.02, 4.3, 15.7], [4.03, 2.84, 17.15], [2.02, 5.7, 17.19], [0.0, 0.0, 17.16], [2.02, 4.18, 18.42], [2.02, 1.35, 18.64], [0.0, 0.13, 20.29], [2.01, 2.91, 19.96], [0.01, 2.86, 19.94], [2.06, 4.47, 20.98], [3.91, 1.44, 32.9], [3.91, 4.39, 32.9], [1.9, 0.07, 33.01], [1.9, 4.33, 30.95], [1.9, 1.5, 30.95], [3.91, 2.92, 31.04], [3.9, 1.49, 28.98], [3.9, 4.34, 28.98], [1.88, 0.06, 28.98], [1.87, 4.34, 26.98], [1.87, 1.48, 26.98], [3.88, 2.91, 26.99], [3.86, 1.46, 25.01], [3.84, 4.33, 25.01], [1.84, 0.08, 24.92], [1.65, 4.43, 23.01], [1.81, 1.62, 22.86], [3.8, 2.86, 23.05]], "relaxed_positions_A": [[2.02, 4.24, 7.31], [4.03, 0.06, 8.54], [2.01, 3.03, 8.6], [0.0, 2.86, 8.64], [2.02, 1.38, 9.97], [2.02, 4.2, 10.13], [4.03, 2.82, 11.48], [2.01, 0.0, 11.45], [4.03, 0.0, 11.43], [2.02, 4.27, 12.89], [2.02, 1.42, 12.89], [0.0, 0.0, 14.31], [2.02, 2.85, 14.31], [0.0, 2.85, 14.31], [2.01, 1.46, 15.76], [2.01, 4.32, 15.68], [4.02, 2.88, 17.17], [2.01, 5.74, 17.2], [-0.01, 0.04, 17.18], [2.0, 4.17, 18.39], [2.0, 1.38, 18.67], [-0.02, 0.15, 20.28], [1.99, 2.92, 19.98], [-0.02, 2.88, 19.96], [2.01, 4.52, 20.91], [3.92, 1.43, 32.87], [3.92, 4.38, 32.87], [1.91, 0.06, 32.98], [1.91, 4.32, 30.92], [1.91, 1.49, 30.91], [3.92, 2.91, 31.01], [3.91, 1.48, 28.94], [3.91, 4.33, 28.94], [1.89, 0.06, 28.95], [1.89, 4.34, 26.94], [1.89, 1.49, 26.95], [3.91, 2.91, 26.95], [3.91, 1.45, 24.97], [3.9, 4.33, 24.98], [1.89, 0.08, 24.89], [1.84, 4.41, 23.0], [1.89, 1.62, 22.87], [3.9, 2.88, 23.02]], "largest_force_eV_per_A": 0.036}, "run_times": ["structure search with the learned potential PET-MAD and D3 (43 atoms): 76 s on 16 vCPUs (Intel Xeon).", "r²SCAN+rVV10 relaxation of a slab in our DFT code, 3 runs (18 to 43 atoms): 39 to 125 s each on 16 vCPUs (Intel Xeon).", "r²SCAN+rVV10 single point of a slab in our DFT code, 3 runs (18 to 43 atoms): 34 to 74 s each on 16 vCPUs (Intel Xeon)."]}